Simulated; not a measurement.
{"formula": "CdAl4P4Se", "space_group": "R3m", "property": "surface energy and band edges", "of": {"face": "(1 1 -2 0)", "termination": "CdAl4P4Se, with CdAl4P4Se at 1.96 Å beneath it as cut"}, "method": {"name": "r²SCAN on a slab, with HSE06 for the band edges that are marked so", "program": "dft", "known_error": "In our tests on ten faces, ionisation energies were on average 0.4 eV off in HSE06 and 0.8 in r²SCAN, and up to 1.1 and 1.7 too low (MgO), and seven faces' affinities 0.3 and 0.4 eV off on average, and up to 0.9 and 1.2; the surface energy is untested."}, "notes": ["The band edges are the crystal's own, and leave out the face's states in the gap.", "The cut breaks 7.2 Al–P (2.38 to 2.39 Å) and 1.8 Cd–Se (2.63 Å) bonds per nm², for the two new faces together.", "The slab is bare and stoichiometric. A learned potential (PET-OMat) chose its cut and starting positions, from which r²SCAN relaxed it, with its middle held. A reconstruction may have been missed.", "The remaining notes are on the crystal's structure and ground state.", "The gap in r²SCAN is typically 20 to 30% too narrow, by our tests."], "structure": {"cell": {"a": 3.923, "c": 49.153}, "sites": [["Cd", "3a", 0, 0, 0], ["Al", "3a", 0, 0, 0.1938], ["Al", "3a", 0, 0, 0.3992], ["Al", "3a", 0, 0, 0.5909], ["Al", "3a", 0, 0, 0.7965], ["P", "3a", 0, 0, 0.0507], ["P", "3a", 0, 0, 0.2423], ["P", "3a", 0, 0, 0.4477], ["P", "3a", 0, 0, 0.845], ["Se", "3a", 0, 0, 0.6396]], "relaxed_in": "r²SCAN", "starting_structure": "a calculated one, made by putting other elements into a structure from the Materials Project or the Crystallography Open Database and relaxing it with the learned potential PET-OMat", "slab": {"atoms": 90, "thickness_A": 17.7, "surface_cell": {"a": 6.79, "b": 16.54, "gamma": 82.1}}}, "values": {"surface_energy_J_per_m2": 0.81, "ionisation_energy_eV": 5.74, "electron_affinity_eV": 3.88, "ionisation_energy_hse06_eV": 6.02, "electron_affinity_hse06_eV": 3.76, "gap_at_face_eV": 1.52, "empty_surface_states_below_conduction_bottom_eV": 0.35, "tensile_surface_stress_averaged_over_directions_N_per_m": 0.8, "outer_atoms_move_out_from_slab_middle_A": {"P": 0.1, "Al": {"least": -0.55, "greatest": -0.42}, "Se": 0.59, "Cd": -0.07}}, "ground_state": {"method": "r²SCAN", "program": "dft", "energy_above_hull_meV_per_atom": 32, "magnetic_order": "none"}, "run_times": {"this_property": ["The learned potential PET-OMat, first guess at the structure, which DFT may not use (10 atoms): 11 s on 4 vCPUs (AMD EPYC).", "The learned potential PET-OMat, screening and relaxations of candidate slabs, 4 runs (at most 128 atoms): from 42 s (1 face) to 7.0 min (15 faces) on 16 vCPUs (AMD EPYC), summing to 11 min.", "r²SCAN relaxation in a fixed cell, 7 runs (cell with vacuum): from 16 s (20 atoms, 15 k-points, 5 steps) to 72 s (90 atoms, 6 k-points, 6 steps) on 16 vCPUs (AMD EPYC), summing to 4.8 min.", "r²SCAN single point, 21 runs: from 13 s (10 atoms, 272 k-points) to 6.1 min (120 atoms, 28 k-points, cell with vacuum) on 16 vCPUs, summing to 38 min.", "r²SCAN single point, 6 runs: from 13 s (10 atoms, 78 k-points) to 31 s (60 atoms, 2 k-points, cell with vacuum) on 4 vCPUs (AMD EPYC), summing to 2.1 min.", "r²SCAN single point with band energies, 2 runs (90 atoms, cell with vacuum): 2.3 min (6 k-points, bands at 17 k-points) and 2.9 min (16 k-points, bands at 15 k-points) on 16 vCPUs (AMD EPYC).", "r²SCAN single point with band energies (10 atoms, 49 k-points, bands at 1 k-point): 6 s on 4 vCPUs (AMD EPYC).", "HSE06 single point with band energies (10 atoms, 49 k-points, bands at 1 k-point): 14 s on 16 vCPUs (AMD EPYC).", "HSE06 single point, 3 runs (cell with vacuum): from 48 s (20 atoms, 18 k-points) to 2.7 min (60 atoms, 5 k-points) on 16 vCPUs (AMD EPYC), summing to 4.4 min.", "Together these used 17 vCPU-hours.", "These runs were for 6 cuts of its faces together."]}}